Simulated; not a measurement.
{"formula": "Bi4MnSe7", "space_group": "C2/m", "property": "altermagnetism and spin splitting", "method": {"name": "r²SCAN+rVV10", "program": "dft", "known_error": "Its classing of a given order agreed with a second analysis for all 137 antiferromagnets in our tests, so it is as sure as the calculated order and structure."}, "notes": ["These values belong to the calculated collinear order, which may well not be the real one, and another order would have others.", "The values leave out spin–orbit coupling.", "The remaining notes are on the crystal's structure and ground state.", "A non-collinear magnetic order, of which none was calculated, may be lower.", "The ground state's band edges weren't searched for again with spin–orbit coupling, so its gap with that may be too wide. The ground state's two gaps alone don't show whether spin–orbit coupling has inverted the bands.", "Without spin–orbit coupling, the gap in r²SCAN+rVV10 of a compound of Pb, Bi or Po can be far wider than the real one, as it is in PbTe and Bi₂Te₃.", "With spin–orbit coupling a gap in r²SCAN+rVV10 is usually too narrow, unless the bands are inverted, so it needn't be nearer the real one than the gap without.", "r²SCAN+rVV10 can choose the wrong magnetic order, or give one to a crystal that really has none."], "values": {"is_altermagnet": false, "largest_spin_moment_within_a_sphere_μB": 4.34}, "structure": {"cell": {"a": 13.381, "b": 4.106, "c": 12.397, "beta": 104.91}, "sites": [["Bi", "4i", 0.1221, 0, 0.4275], ["Bi", "4i", 0.3204, 0, 0.1604], ["Mn", "2a", 0, 0, 0], ["Se", "2d", 0, 0.5, 0.5], ["Se", "4i", 0.028, 0, 0.8014], ["Se", "4i", 0.258, 0, 0.6464], ["Se", "4i", 0.3519, 0, 0.9497]], "relaxed_in": "r²SCAN+rVV10", "starting_structure": "a calculated one, made by putting other elements into a structure from the Materials Project or the Crystallography Open Database and relaxing it with the learned potential PET-OMat"}, "ground_state": {"method": "r²SCAN+rVV10", "program": "dft", "energy_above_hull_meV_per_atom": 11, "magnetic_order": "antiferromagnetic"}, "notes_on_the_results": {"notes": ["In the calculated order, spins are parallel out to 4.11 Å, and opposed in all of the Mn–Mn pairs at 7.00 Å and in none at 8.21 Å. The real crystal's pattern can be another.", "It isn't an altermagnet, since a translation takes one spin's atoms to the other's, which makes the two spins' bands the same at every k-point. None of the orders that were searched is one."]}}